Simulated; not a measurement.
{"formula": "Pb2(CO3)Br2", "space_group": "P4/mbm", "property": "dielectric response", "method": {"name": "r²SCAN perturbation theory, at 0 K", "program": "dft", "known_error": "In our tests of r²SCAN on salts of Pb or Bi, without spin–orbit coupling, no electronic permittivity under 10 was compared with a measurement."}, "notes": ["The indices and the reflectance, at normal incidence, hold well below the gap and above the vibrations, and the polarisability is by Clausius and Mossotti's relation. A single permittivity is a mean over directions, and the single index and the reflectance follow from the mean electronic permittivity. The principal indices are listed lowest first, and the birefringence is their spread.", "Tensors have x along a and y in the plane of a and b, and a Born tensor is that of the atom at its site's listed position, with a row for each direction of the field. An element's sites are numbered in the structure's order.", "The listed frequencies are harmonic, at Γ and transverse, with each degenerate set given once. Stability away from Γ wasn't calculated.", "The remaining notes are on the crystal's structure and ground state.", "The gap in r²SCAN is typically 20 to 30% too narrow, by our tests.", "With spin–orbit coupling a gap in r²SCAN is usually too narrow, so it needn't be nearer the real one than the gap without."], "caution": "Some of these results are doubtful; see the notes after them.", "structure": {"cell": {"a": 8.369, "c": 9.151}, "sites": [["Pb", "8k", 0.162, 0.662, 0.2498], ["C", "4g", 0.3243, 0.8243, 0], ["O", "4g", 0.2139, 0.7139, 0], ["O", "8k", 0.3735, 0.8735, 0.1243], ["Br", "4e", 0, 0, 0.2314], ["Br", "4h", 0.3485, 0.8485, 0.5]], "relaxed_in": "r²SCAN", "starting_structure": "a measured one from the Crystallography Open Database"}, "values": {"static_permittivity": null, "electronic_permittivity": 4.84, "ionic_permittivity": null, "refractive_index": 2.2, "principal_refractive_indices": [2.175, 2.213, 2.213], "birefringence": 0.037, "reflectance_below_the_gap": 0.141, "electronic_polarisability_Å3_per_formula_unit": 21.5, "static_permittivity_tensor": null, "electronic_permittivity_tensor": [[4.9, 0, 0], [0, 4.9, 0], [0, 0, 4.73]], "born_charges_e": [{"site": "Pb", "mean": 3.79, "tensor": [[3.7, -0.26, 0.01], [-0.26, 3.7, 0.01], [0.01, 0.01, 3.99]]}, {"site": "C", "mean": 2.38, "tensor": [[1.38, 1.47, 0], [1.47, 1.38, 0], [0, 0, 4.36]]}, {"site": "O1", "mean": -2.01, "tensor": [[-1.38, -0.95, 0], [-0.95, -1.38, 0], [0, 0, -3.26]]}, {"site": "O2", "mean": -2.16, "tensor": [[-1.67, -0.28, -0.57], [-0.28, -1.67, -0.57], [-0.7, -0.7, -3.13]]}, {"site": "Br1", "mean": -1.83, "tensor": [[-2.5, 0.21, 0], [-0.21, -2.5, 0], [0, 0, -0.49]]}, {"site": "Br2", "mean": -1.82, "tensor": [[-1.57, -0.39, 0], [-0.39, -1.57, 0], [0, 0, -2.32]]}], "infrared_active_frequencies_cm-1": [33, 49, 57, 57, 65, 77, 78, 87, 99, 130, 143, 181, 191, 286, 646, 752, 832, 1074, 1353, 1500], "permittivity_that_each_adds": null, "other_optical_frequencies_cm-1": [15, 31, 35, 37, 38, 38, 44, 48, 58, 58, 60, 66, 66, 71, 74, 77, 80, 81, 86, 100, 100, 107, 110, 117, 125, 129, 131, 158, 159, 166, 170, 206, 229, 232, 237, 272, 286, 650, 663, 751, 754, 831, 833, 1074, 1077, 1340, 1393, 1440, 1458], "highest_polar_longitudinal_frequency_cm-1": 1564}, "ground_state": {"method": "r²SCAN", "program": "dft", "energy_above_hull_meV_per_atom": 0, "magnetic_order": "none"}, "notes_on_the_results": {"notes": ["The static permittivity is too unsure to count as a result. It rests on a polar vibration so soft, at 33 cm⁻¹, that a small error in the forces would change it by more than a fifth. As calculated, the static permittivity would be 108 in the plane of a and b and 27.6 along c, with a mean of 80.9. The polar vibrations' mean frequency, weighted by what each adds and taken over inverse squares, is only roughly 35 cm⁻¹.", "The lowest optical vibration's kinetic energy is 98% Pb, and the highest one's 74% C and 26% O.", "The lowest vibration at Γ, at 15 cm⁻¹, is too near zero to tell whether the crystal would distort.", "The structure's symmetry forbids piezoelectricity."]}, "run_times": {"this_property": ["r²SCAN DFPT Γ-point phonons, permittivity and Born charges with their ground state (32 atoms, 3×3×3 k-mesh, further k-points of its own for the field's response): 2.3 min on 16 vCPUs (AMD EPYC)."]}}